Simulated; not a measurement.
{"material": "amorphous SiO₂/largely crystalline HfO₂ with an oxide layer of 75% Be and 25% In", "family": "dipole layers between amorphous silica and largely crystalline hafnia", "design": {"dopant": "In", "codopant": "Be", "share": 75}, "added_cations_1e14_per_cm2": {"Be": 5.44, "In": 1.81}, "method": "Learned potentials made this structure. NEP89 quenched the two films, and PET-MAD relaxed them, and then, with every mass set to 25 u, melted the middle of the stack at 5000 K, held it at 3200 K for 4.5 ps, cooled it to 1400 K in 9 ps and then to 100 K, and relaxed it. r²SCAN at 500 eV (PAW, Γ point, dipole correction) then relaxed it for up to 12 steps, towards 0.12 eV/Å. Atoms tagged 0 stayed where the potentials put them, and those tagged 2 moved as one body. The undoped stacks' and crystalline oxides' values were calculated beforehand in the DFT code, with the same PAW files. A threshold shift is the vacuum step of a blank, which is the same stack with a layer of HfO₂, less this stack's.", "check_against_measurements": "This method missed its check: for six elements, differences between mean shifts were 0.32 V off, where 0.25 was allowed and predicting no change gives 0.44. That supports a large change's direction, and not its size. The other quantities are unchecked. No measured shift was compared for Be. No measured shift was compared for In.", "limits": "There is no silicon channel, gate metal or fixed charge, and the layer was put at the interface by hand. The potentials have no explicit long-range electrostatics. PET-MAD's energies favour large dipoles more than r²SCAN's do, so it probably exaggerates differences between layers. The slab's free faces can set its gap. The melt's height is fixed by an assumed volume for each oxide, which the added thickness mostly repeats.", "note": "This is one small glass. Its step scatters from glass to glass by 0.6 to 1.2 V, depending on the layer, so only the mean of many is a prediction. A state's shares are as the DFT code divides it among the atoms, and another division would give other shares.", "zero_of_the_shifts": "The blank only adds HfO₂ to HfO₂, which should shift nothing, yet its vacuum step lies 0.26 ± 0.05 V from that of the stack with no layer, for an unknown cause. So the zero of these shifts is unsure by about that much, and those from the blank were mostly more negative than the measured ones.", "threshold_shift_of_all_cells_V": {"mean": 0.143, "standard_error": 0.076, "cells": 128, "mean_from_the_stack_with_no_layer": 0.407}, "r2SCAN": {"vacuum_step_hafnia_less_silica_eV": -1.012, "slab_gap_eV": 2.836, "highest_filled_state_shares": {"O": 0.92, "Si": 0.0, "Hf": 0.04, "Be": 0.03, "In": 0.0}, "lowest_empty_state_shares": {"O": 0.51, "Si": 0.06, "Hf": 0.0, "Be": 0.0, "In": 0.43}, "threshold_shift_V": -0.327, "largest_force_left_eV_per_angstrom": 0.097, "dopants": {"Be": {"effective_coordination_number": 3.23, "oxygen_bond_angstrom": 1.56, "share_of_its_oxygens_on_Si": 0.41, "share_of_its_oxygens_on_Hf": 0.71}, "In": {"effective_coordination_number": 3.53, "oxygen_bond_angstrom": 2.041, "share_of_its_oxygens_on_Si": 0.75, "share_of_its_oxygens_on_Hf": 0.38}}, "Si_O_Si_bridges": 41, "oxygens_on_one_Si": 14, "O_O_bonds": 0}, "structure_from_the_learned_potentials": {"cell_angstrom": [10.5, 10.5, 28.0], "elements": "O Si O O O O Si O O O Si O O O Si O O Si O Si O Si O O O Si O Si Si O Si Si O O O O Si O O O O O Si O O O O O Si Si Si Si O O O O O O O O Si O O Si Si Si O O Si O Si O Hf O O O Hf Hf Hf O O O Hf Hf O O O Hf Hf O O Hf O O O O Hf O O Hf Hf Hf O O O O O O Hf O Hf O O O O O Hf O Hf Hf O Hf O Hf O O O O O O Hf O Hf O O O O O Hf Hf O O O O O O O Be O Be O Be Be O Be O O In In Be O", "tags": "10101111011001011011101010001011110111000010000100101010010000010110110022222221112212211212111112211222112221112121212121212121221122121211121111111111111111111", "positions_angstrom": [[8.116, 4.257, 14.613], [9.276, 6.598, 8.756], [1.279, 10.294, 10.221], [2.996, 5.014, 5.039], [7.856, 4.027, 11.087], [5.154, 9.526, 15.406], [9.087, 5.037, 11.321], [10.382, 0.22, 12.501], [1.563, 6.036, 6.77], [8.678, 6.402, 10.302], [0.164, 0.71, 11.002], [9.256, 2.443, 7.324], [2.486, 1.594, 8.763], [6.455, 9.008, 13.147], [8.118, 1.306, 7.212], [9.278, 0.528, 10.177], [6.781, 6.634, 12.308], [5.619, 5.34, 8.31], [3.576, 0.591, 11.145], [2.751, 0.322, 9.781], [9.478, 5.405, 12.828], [3.418, 9.474, 7.293], [3.893, 5.367, 12.195], [8.483, 7.932, 8.238], [5.142, 3.311, 10.792], [4.455, 5.193, 5.742], [5.246, 6.572, 5.38], [1.819, 4.564, 6.106], [6.56, 3.055, 11.547], [4.248, 5.209, 7.4], [3.589, 0.559, 12.767], [1.106, 3.62, 10.148], [4.812, 7.096, 14.092], [0.025, 4.707, 10.698], [0.328, 7.123, 8.702], [5.099, 0.683, 13.285], [8.352, 6.783, 15.977], [2.648, 4.112, 10.268], [0.644, 3.569, 8.611], [4.739, 2.2, 7.456], [10.146, 8.079, 6.328], [4.772, 8.794, 6.717], [6.032, 10.232, 14.196], [6.522, 4.073, 7.791], [7.016, 1.912, 6.178], [3.622, 9.763, 8.896], [6.17, 6.789, 7.838], [7.048, 1.548, 11.206], [5.922, 2.996, 6.7], [5.887, 7.631, 6.464], [7.665, 0.619, 10.059], [8.675, 8.676, 6.812], [2.625, 1.703, 13.384], [8.685, 10.321, 6.861], [0.74, 2.241, 10.926], [0.257, 4.085, 6.003], [2.465, 3.141, 6.628], [2.453, 6.767, 14.23], [2.119, 8.528, 7.146], [7.323, 1.287, 8.627], [10.026, 3.853, 7.457], [3.101, 0.407, 6.56], [5.366, 3.873, 5.44], [4.122, 4.592, 10.844], [0.922, 7.451, 7.209], [9.611, 4.86, 14.362], [6.6, 2.909, 15.792], [9.201, 5.213, 7.857], [6.314, 7.44, 13.643], [5.055, 5.551, 9.809], [3.167, 1.871, 7.308], [7.318, 8.254, 5.974], [9.659, 2.497, 21.431], [8.304, 9.501, 22.892], [3.054, 5.997, 22.902], [8.304, 5.996, 22.893], [9.672, 5.996, 21.425], [7.003, 4.244, 22.531], [9.672, 9.498, 21.423], [9.507, 5.984, 19.14], [3.928, 2.689, 15.579], [6.904, 9.58, 18.979], [1.757, 7.746, 22.532], [7.009, 7.747, 22.523], [4.198, 6.248, 19.312], [8.246, 0.761, 20.942], [5.854, 2.499, 22.96], [0.272, 2.83, 16.755], [7.864, 7.791, 18.883], [2.996, 4.239, 20.951], [0.151, 3.771, 14.878], [1.75, 0.749, 22.539], [6.368, 3.821, 18.259], [4.126, 9.445, 19.292], [6.694, 0.963, 17.395], [7.288, 0.51, 14.788], [5.329, 9.526, 17.582], [0.602, 2.497, 22.961], [5.525, 4.244, 21.147], [4.948, 2.591, 17.187], [2.544, 4.193, 18.831], [4.42, 5.997, 21.429], [0.276, 4.244, 21.148], [5.864, 6.002, 22.951], [9.69, 6.195, 15.307], [9.096, 2.479, 19.364], [3.008, 7.749, 20.947], [5.524, 0.751, 21.147], [4.408, 2.498, 21.438], [1.453, 1.621, 15.63], [2.809, 0.784, 18.887], [1.217, 9.242, 15.571], [5.865, 9.495, 22.953], [2.928, 9.698, 13.448], [5.535, 7.748, 21.135], [9.721, 0.647, 17.232], [7.003, 0.75, 22.53], [4.058, 0.686, 17.364], [4.419, 9.499, 21.431], [0.133, 9.209, 17.302], [3.046, 2.5, 22.92], [2.626, 7.734, 18.832], [8.247, 4.238, 20.943], [8.245, 4.327, 18.831], [0.613, 6.0, 22.956], [0.887, 7.403, 17.716], [3.053, 9.5, 22.903], [4.045, 2.51, 19.263], [0.276, 0.751, 21.148], [2.995, 0.761, 20.952], [5.568, 5.739, 17.982], [8.818, 7.989, 16.991], [1.751, 4.244, 22.538], [8.296, 2.499, 22.911], [1.718, 5.955, 19.414], [0.287, 7.748, 21.138], [0.878, 4.56, 17.607], [8.259, 7.749, 20.938], [8.332, 0.654, 18.72], [3.137, 8.332, 15.048], [9.414, 9.396, 19.206], [0.612, 9.494, 22.954], [8.868, 3.414, 17.052], [6.975, 6.009, 19.388], [6.228, 3.248, 13.064], [1.59, 2.317, 18.405], [3.614, 8.093, 17.056], [7.776, 4.023, 16.147], [7.354, 7.307, 14.851], [0.489, 5.982, 18.372], [1.608, 9.671, 18.607], [3.628, 6.207, 13.411], [2.732, 2.198, 14.877], [6.986, 9.649, 10.041], [6.878, 3.388, 14.326], [7.567, 5.565, 16.792], [3.979, 4.472, 17.452], [7.154, 7.95, 10.907], [1.028, 0.264, 14.125], [7.099, 1.416, 15.961], [6.189, 7.65, 17.571]]}, "structure_after_r2SCAN": {"cell_angstrom": [10.5, 10.5, 28.0], "elements": "O Si O O O O Si O O O Si O O O Si O O Si O Si O Si O O O Si O Si Si O Si Si O O O O Si O O O O O Si O O O O O Si Si Si Si O O O O O O O O Si O O Si Si Si O O Si O Si O Hf O O O Hf Hf Hf O O O Hf Hf O O O Hf Hf O O Hf O O O O Hf O O Hf Hf Hf O O O O O O Hf O Hf O O O O O Hf O Hf Hf O Hf O Hf O O O O O O Hf O Hf O O O O O Hf Hf O O O O O O O Be O Be O Be Be O Be O O In In Be O", "tags": "10101111011001011011101010001011110111000010000100101010010000010110110022222221112212211212111112211222112221112121212121212121221122121211121111111111111111111", "positions_angstrom": [[8.117, 4.397, 14.628], [9.276, 6.598, 8.756], [1.299, 10.308, 10.245], [2.996, 5.014, 5.039], [7.891, 4.059, 11.088], [5.148, 9.59, 15.404], [9.122, 5.071, 11.319], [10.41, 0.296, 12.516], [1.563, 6.036, 6.77], [8.703, 6.422, 10.309], [0.2, 0.755, 11.009], [9.256, 2.443, 7.324], [2.486, 1.594, 8.763], [6.477, 9.042, 13.168], [8.118, 1.306, 7.212], [9.326, 0.608, 10.164], [6.8, 6.66, 12.354], [5.619, 5.34, 8.31], [3.602, 0.619, 11.138], [2.766, 0.33, 9.786], [9.508, 5.48, 12.816], [3.418, 9.474, 7.293], [3.899, 5.404, 12.205], [8.483, 7.932, 8.238], [5.167, 3.338, 10.823], [4.455, 5.193, 5.742], [5.246, 6.572, 5.38], [1.819, 4.564, 6.106], [6.6, 3.088, 11.556], [4.248, 5.209, 7.4], [3.622, 0.599, 12.761], [1.136, 3.645, 10.142], [4.81, 7.133, 14.107], [0.055, 4.728, 10.697], [0.328, 7.123, 8.702], [5.138, 0.716, 13.262], [8.372, 6.876, 15.997], [2.677, 4.138, 10.254], [0.644, 3.569, 8.611], [4.739, 2.2, 7.456], [10.146, 8.079, 6.328], [4.772, 8.794, 6.717], [6.047, 10.279, 14.206], [6.522, 4.073, 7.791], [7.016, 1.912, 6.178], [3.622, 9.763, 8.896], [6.17, 6.789, 7.838], [7.092, 1.586, 11.209], [5.922, 2.996, 6.7], [5.887, 7.631, 6.464], [7.713, 0.659, 10.066], [8.675, 8.676, 6.812], [2.677, 1.757, 13.383], [8.685, 10.321, 6.861], [0.804, 2.271, 10.932], [0.257, 4.085, 6.003], [2.465, 3.141, 6.628], [2.443, 6.82, 14.233], [2.119, 8.528, 7.146], [7.323, 1.287, 8.627], [10.026, 3.853, 7.457], [3.101, 0.407, 6.56], [5.366, 3.873, 5.44], [4.142, 4.617, 10.86], [0.922, 7.451, 7.209], [9.625, 4.97, 14.362], [6.641, 2.995, 15.792], [9.201, 5.213, 7.857], [6.315, 7.476, 13.678], [5.061, 5.558, 9.806], [3.167, 1.871, 7.308], [7.318, 8.254, 5.974], [9.631, 2.612, 21.438], [8.276, 9.615, 22.899], [3.026, 6.111, 22.908], [8.276, 6.111, 22.9], [9.644, 6.11, 21.431], [6.975, 4.359, 22.538], [9.644, 9.612, 21.43], [9.502, 6.095, 19.144], [3.977, 2.802, 15.549], [6.89, 9.688, 18.973], [1.729, 7.861, 22.538], [6.981, 7.862, 22.53], [4.187, 6.35, 19.317], [8.218, 0.875, 20.948], [5.826, 2.613, 22.966], [0.281, 2.926, 16.763], [7.852, 7.899, 18.893], [2.968, 4.354, 20.957], [0.143, 3.863, 14.884], [1.722, 0.863, 22.546], [6.375, 3.927, 18.249], [4.113, 9.551, 19.294], [6.702, 1.069, 17.395], [7.298, 0.556, 14.81], [5.318, 9.616, 17.591], [0.574, 2.612, 22.968], [5.497, 4.359, 21.154], [4.961, 2.694, 17.176], [2.543, 4.307, 18.832], [4.392, 6.112, 21.436], [0.248, 4.359, 21.155], [5.836, 6.117, 22.958], [9.703, 6.319, 15.286], [9.095, 2.585, 19.369], [2.98, 7.864, 20.954], [5.496, 0.866, 21.154], [4.38, 2.613, 21.445], [1.494, 1.736, 15.627], [2.815, 0.892, 18.89], [1.237, 9.336, 15.586], [5.837, 9.61, 22.96], [2.953, 9.743, 13.442], [5.507, 7.863, 21.142], [9.722, 0.762, 17.228], [6.975, 0.864, 22.537], [4.073, 0.795, 17.37], [4.391, 9.613, 21.438], [0.133, 9.316, 17.312], [3.018, 2.614, 22.926], [2.612, 7.836, 18.841], [8.219, 4.352, 20.949], [8.242, 4.438, 18.841], [0.585, 6.115, 22.962], [0.873, 7.511, 17.731], [3.025, 9.614, 22.91], [4.039, 2.622, 19.266], [0.248, 0.866, 21.155], [2.967, 0.875, 20.959], [5.56, 5.851, 17.995], [8.819, 8.092, 17.002], [1.723, 4.359, 22.544], [8.268, 2.613, 22.917], [1.712, 6.057, 19.42], [0.258, 7.862, 21.145], [0.872, 4.661, 17.616], [8.231, 7.864, 20.944], [8.33, 0.769, 18.72], [3.127, 8.383, 15.052], [9.4, 9.512, 19.207], [0.584, 9.609, 22.961], [8.877, 3.507, 17.063], [6.965, 6.115, 19.398], [6.29, 3.284, 13.073], [1.597, 2.417, 18.402], [3.614, 8.169, 17.064], [7.794, 4.12, 16.166], [7.336, 7.383, 14.898], [0.485, 6.086, 18.386], [1.605, 9.787, 18.603], [3.623, 6.255, 13.42], [2.775, 2.291, 14.869], [7.082, 9.67, 10.065], [6.913, 3.486, 14.338], [7.605, 5.659, 16.823], [3.98, 4.575, 17.451], [7.217, 8.011, 11.002], [1.067, 0.358, 14.14], [7.129, 1.499, 15.965], [6.191, 7.747, 17.572]]}, "run_times": ["melt and quench of 2 cells with the learned potential PET-MAD, 64 runs (161 atoms): 4,097 to 6,039 s each on 4 vCPUs (AMD EPYC).", "r²SCAN relaxation, 128 runs (161 atoms): 120 to 942 s each on 16 vCPUs (AMD EPYC, Intel Xeon).", "HSE06 single point, 4 runs (161 atoms): 430 to 622 s each on 16 vCPUs (AMD EPYC)."]}